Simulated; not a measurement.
{"formula": "Bi2O3", "space_group": "P4_2/nmc", "property": "electric field gradients and quadrupole couplings", "method": {"name": "r²SCAN", "program": "dft", "known_error": "In our tests on 74 crystals, 83 quadrupole couplings of various elements lay typically 10% from the measured ones, and within 25% four times in five, though small ones can be far off."}, "notes": ["The gradients are for atoms at rest. Vzz is the tensor's principal value of largest size. A coupling is the size of eQVzz/h, for the isotope's tabulated quadrupole moment Q (Stone, IAEA, INDC(NDS)-0833, 2021, and for Bi arXiv:2503.19488). A site's number counts its element's sites in the structure's order. The gradients are calculated with harder PAW data than usual, which can change the gradients at elements other than Bi by about a tenth.", "Spin–orbit coupling is left out, which can move the gradients at and beside Bi. In our tests it moved some heavy elements' by next to nothing, and Bi's in Bi₂Se₃ by over half.", "The remaining notes are on the crystal's structure and ground state.", "A measured crystal that otherwise matches it is reported with a distortion to a lower symmetry, which the calculated one lacks.", "The gap in r²SCAN is typically 20 to 30% too narrow, by our tests.", "With spin–orbit coupling a gap in r²SCAN is usually too narrow, so it needn't be nearer the real one than the gap without."], "structure": {"origin_choice": 2, "cell": {"a": 7.762, "c": 5.665}, "sites": [["Bi", "8g", 0.25, 0.0047, 0.0062], ["O", "4d", 0.25, 0.25, 0.3517], ["O", "8f", 0.5499, 0.4501, 0.25]], "relaxed_in": "r²SCAN", "starting_structure": "a calculated one from the Open Quantum Materials Database"}, "values": {"sites": {"Bi": {"Vzz_1e21_V_per_m2": -51.7, "asymmetry": 0.05, "Vzz_axis": "at 30° to its shortest bond (to O)", "isotope": "209Bi", "quadrupole_coupling_size_MHz": 528, "highest_NQR_line_MHz": 87.9}, "O1": {"Vzz_1e21_V_per_m2": 8.42, "asymmetry": 0.5, "isotope": "17O", "quadrupole_coupling_size_MHz": 5.21, "highest_NQR_line_MHz": 1.5}, "O2": {"Vzz_1e21_V_per_m2": 6.42, "asymmetry": 0.42, "isotope": "17O", "quadrupole_coupling_size_MHz": 3.97, "highest_NQR_line_MHz": 1.15}}}, "ground_state": {"method": "r²SCAN", "program": "dft", "energy_above_hull_meV_per_atom": 13, "magnetic_order": "none"}, "notes_on_the_results": {"notes": ["Among the atoms of Bi, Vzz lies along 4 different directions.", "By Löwdin's projections, Bi's p orbital along the axis of Vzz holds 0.70 electrons, and the two across it 0.54 each on average. These counts move charge from anions to cations, so they compare only between sites with like neighbours, and to about 0.03 electron. In our tests an imbalance of under 0.2 electron followed the gradient poorly.", "The remaining notes are on the crystal's structure and ground state.", "The crystal lies 13 meV per atom above another structure of this formula, a measured one (COD 1526458) in space group P2_1/c."]}, "run_times": {"this_property": ["r²SCAN single point with electric field gradients (20 atoms, 175 k-points, 800 eV cutoff): 48 s on 4 vCPUs (AMD EPYC).", "r²SCAN single point (20 atoms, 175 k-points): 36 s on 4 vCPUs (Intel Xeon).", "Together these used 5.6 vCPU-minutes."]}}